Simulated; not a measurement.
{"formula": "Mn2VO4", "space_group": "Cm", "property": "relaxed structure and formation energy", "method": {"name": "r²SCAN+U (U = 1.7 eV on Mn and 1 eV on V)", "program": "dft", "known_error": "On oxides and halides with a U in our tests, it missed measured formation enthalpies by 0.03 eV per atom and volumes by 1% on average. Its competing phases and elements may have used any of our builds. Put on one zero, their energies agreed within 0.13 meV per atom in nine of ten, but about one magnetic run in fifty ended in another state."}, "notes": ["A learned potential took the relaxation's first steps, and DFT finished it. No distortion of lower symmetry was looked for, except any that an order of spins or orbitals brings, so the crystal may be unstable against one.", "The hull is built from a list of measured and predicted phases of these elements, in the same method. Most of those were relaxed by a learned potential and then loosely by DFT, which in a few left the potential's cell as it was.", "The energies of the metals with a U, and of O₂, F₂ and Cl₂, each have a shift that is fitted to measured formation enthalpies.", "A label such as Mn1 counts that element's sites, in the structure's order.", "The formation energy is relative to Mn's fitted energy, V's fitted energy and O₂'s fitted energy.", "In our tests on oxides, the gap in r²SCAN with a U missed measured ones by 0.5 eV on average, and was about as often too wide as too narrow.", "r²SCAN+U can choose the wrong magnetic order, or give one to a crystal that really has none.", "With a U, an order of the d orbitals can distort a crystal far more than it really does."], "caution": "Some of these results are doubtful; see the notes after them.", "structure": {"cell": {"a": 10.444, "b": 6.059, "c": 6.101, "beta": 125.53}, "sites": [["Mn", "2a", 0, 0, 0], ["Mn", "2a", 0.3761, 0, 0.6069], ["Mn", "4b", 0.1284, 0.246, 0.6162], ["V", "2a", 0.3771, 0, 0.1038], ["V", "2a", 0.7552, 0, 0.2241], ["O", "2a", 0.1297, 0, 0.4086], ["O", "2a", 0.1411, 0, 0.8786], ["O", "2a", 0.6267, 0, 0.3413], ["O", "2a", 0.6322, 0, 0.8341], ["O", "4b", 0.3616, 0.2263, 0.8649], ["O", "4b", 0.3897, 0.2383, 0.3535]], "relaxed_in": "r²SCAN+U (U = 1.7 eV on Mn and 1 eV on V)", "before_relaxation": {"source": "a calculated one from the Materials Project", "space_group": "R3m", "cell": {"a": 6.144, "c": 15.186}, "sites": [["Mn", "3a", 0, 0, 0], ["Mn", "9b", 0.1655, 0.8345, 0.2028], ["V", "3a", 0, 0, 0.3664], ["V", "3a", 0, 0, 0.7393], ["O", "3a", 0, 0, 0.1331], ["O", "3a", 0, 0, 0.6119], ["O", "9b", 0.1591, 0.8409, 0.4475], ["O", "9b", 0.1842, 0.8158, 0.9598]]}}, "values": {"formation_energy_eV_per_atom": -2.167, "energy_above_hull_meV_per_atom": 75, "band_gap_eV": 0.21, "gap_is_direct": false, "least_direct_gap_eV": 0.33, "density_g_per_cm3": 4.75, "volume_Å3_per_atom": 11.22, "magnetic_order": "ferrimagnetic", "kind_of_order_is_decided_in_this_method": true, "net_moment_μB_per_formula_unit": 6.0, "dimensions_of_bonding": 3, "is_polar": true, "nearest_neighbours_Å": {"V–O": 1.85, "Mn–O": 1.96}, "neighbours": {"Mn1": "4 O (1 at 2.00 and 3 at 2.03 Å) [MnO₄ tetrahedron]", "Mn2": "6 O (1 at 2.11, 2 at 2.16 and 3 at 2.18 Å) [MnO₆ octahedron, angles 79 to 99°]", "Mn3": "6 O at 1.96 to 2.27 Å [MnO₆ octahedron, uneven bonds, angles 83 to 98°]", "V1": "6 O at 1.94 to 2.12 Å [VO₆ octahedron]", "V2": "4 O (1 at 1.85, 1 at 1.94 and 2 at 1.96 Å) [VO₄ tetrahedron]", "O1": "4 Mn (2 at 1.96, 1 at 2.03 and 1 at 2.11 Å)", "O2 and O4": "3 Mn at 2.00 to 2.18 Å and 1 V at 1.94 to 2.01 Å", "O3": "2 V at 1.85 and 2.12 Å and 2 Mn at 2.27 Å", "O5": "1 V at 1.94 Å and 3 Mn (1 at 1.99, 1 at 2.03 and 1 at 2.16 Å)", "O6": "2 V at 1.96 and 2.05 Å and 2 Mn at 2.04 and 2.18 Å"}, "shortest_distances_of_other_pairs_Å": {"Mn–V": 2.97, "Mn–Mn": 2.98, "V–V": 3.53}, "lowest_mixture_of_other_formulas": [{"formula": "Mn5VO8", "space_group": "C2/m", "share_of_atoms": 0.667, "formation_energy_eV_per_atom": -2.155, "structure_is_from": "the Materials Project"}, {"formula": "MnV2O4", "space_group": "I4_1/a", "share_of_atoms": 0.333, "formation_energy_eV_per_atom": -2.418, "structure_is_from": "the Materials Project"}], "energy_above_that_mixture_meV_per_atom": 75}, "notes_on_the_results": {"notes": ["The crystal's relaxation began in space group R3m with 14 atoms in the primitive cell, and didn't keep that symmetry.", "Through its 4 O, Mn1 shares corners with 9 Mn (Mn–O–Mn 115 to 123°) and 3 V. Through their 6 O, Mn2 and Mn3 each share edges with 4 Mn and 2 V, and corners with 3 Mn (Mn–O–Mn 115 to 123°) and 3 V. Through its 6 O, V1 shares edges with 6 Mn, and corners with 3 Mn and 3 V (V–O–V 123 to 128°). Through its 4 O, V2 shares corners with 9 Mn and 3 V (V–O–V 123 to 128°).", "Another structure of this formula, one built by analogy in space group C2/c, lies 66 meV per atom below the crystal. That structure has a formation energy of −2.233 eV per atom and 11.2 Å³ per atom, and is listed with 14 atoms in its primitive cell. On its own mesh of k-points, that structure's gap is 0.9 eV in r²SCAN+U (a full calculation may find another magnetic order, and a gap that differs by about 1 eV).", "Against the structure on which the magnetic orders were first compared, the lowest one's relaxation strains the crystal by up to 1.1% and shifts atoms by up to 0.15 Å.", "Occupations of the d shells' natural orbitals, out of 1 for each spin, with U = 1.7 eV on Mn and 1 eV on V: Mn1, majority 0.99 × 2, 0.98, 0.97, 0.96 and minority 0.08 × 3, 0.04 × 2; Mn3, majority 1.00, 0.99 × 2, 0.98, 0.63 and minority 0.19, 0.14, 0.06, 0.05 × 2; Mn2, majority 0.99 × 5 and minority 0.10 × 2, 0.04 × 2, 0.03; V1, majority 0.92, 0.91, 0.31, 0.25, 0.17 and minority 0.23, 0.22, 0.11, 0.08 × 2. Other sites are left out.", "The electrons with a U may settle in several states, and this is the lowest that a search found in this cell. The orbitals with a U have less symmetry than the starting structure, and the atoms were free to follow.", "The band gap is indirect, from Γ to a point near k = (0.49, 0, 0.29). Both edges of the gap belong to the majority spin. The least direct gap within one spin lies at a point near k = (0.53, 0.23, 0.31). Here k is in the reciprocal axes of the conventional cell."]}, "run_times": {"relaxation_and_ground_state": ["The learned potential PET-OMat, first guess at the structure, which DFT may not use (14 atoms): 9 s on 4 vCPUs (AMD EPYC).", "r²SCAN+U single point, 14 runs (14 atoms, spin-polarised): from 11 s (3×3×3 k-mesh, light settings) to 68 s (6×6×6 k-mesh, light settings) on 4 vCPUs, summing to 6.6 min.", "r²SCAN+U single point, 22 runs (spin-polarised): from 12 s (14 atoms, 6×6×6 k-mesh, light settings) to 56 s (28 atoms, 108 k-points, light settings) on 16 vCPUs, summing to 11 min.", "r²SCAN+U search for the lowest filling of the orbitals, 3 runs (14 atoms, 16 k-points, spin-polarised, light settings): 17 s to 4.6 min each on 4 vCPUs, summing to 7.0 min.", "r²SCAN+U relaxation, 8 runs (spin-polarised): from 26 s (14 atoms, 6×6×6 k-mesh, 6 steps) to 3.4 min (14 atoms, 6×6×6 k-mesh, 12 steps) on 16 vCPUs, summing to 11 min.", "r²SCAN+U single point, 3 runs (spin-polarised, light settings): from 18 s (28 atoms, 108 k-points) to 75 s (14 atoms, 6×6×6 k-mesh) on 16 vCPUs, summing to 1.9 min.", "r²SCAN+U single point with band energies, 3 runs (14 atoms, 6×6×6 k-mesh, spin-polarised): from 20 s (bands at 15 k-points) to 57 s (bands at 240 k-points) on 16 vCPUs, summing to 1.8 min.", "Together these used 7.7 vCPU-hours."]}}